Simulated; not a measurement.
{"formula": "TlAgSeO4", "space_group": "I-4", "property": "orbital make-up of the electronic states", "method": {"name": "r²SCAN, with Löwdin's projections of the states", "program": "our DFT code", "known_error": "In our tests on 61 crystals, our DFT code and VASP agreed within 0.05 eV on a centre and 1 point on a share nine times in ten, but another choice of orbitals often changes a share by 10 to 60% of itself, and typically moves a centre by 0.1 eV, or by 0.3 for an early metal's d and 0.7 for a metal's p."}, "notes": ["Our DFT code projects the states on free atoms' orbitals, made orthogonal by Löwdin's method, and our own script averages over energy, so counts and shares are approximate.", "A shell's centre is the mean energy of the middle 80% of its filled states, over all its element's atoms, and its marks are the means around their 10% and 90% points. Its count includes its share of the bonds, so a formally empty shell has one too.", "What a shell has below the lowest energy that is counted, as in the 2s bands of N, O and F, is left out, so its count can be short.", "Energies are from the valence-band top, and states are counted down to −12 eV, or −17 for Tl 6s. A shell may have gaps between its marks, so its centre is a mean and needn't be a level. Weight in a distant band can pull a mark far out, and the centre too.", "The shares of the highest filled and the lowest empty state are means over any states that are degenerate with them. Those within 0.3 eV can differ, since a flatter band nearby can outweigh that state.", "The rest of the states lies in shells that aren't named, such as most elements' outer s, or in no orbital, as between the atoms. Most metals' empty p shells aren't projected on, so their neighbours' counts and shares take in part of that weight.", "These states are calculated without spin–orbit coupling, which would split Se 4p and Tl 6p.", "The remaining notes are on the crystal's structure and ground state.", "r²SCAN puts Cu's and Ag's filled d levels too high, so such a compound's gap is typically 0.8 to 1.5 eV too narrow, and can close.", "With spin–orbit coupling a gap in r²SCAN is usually too narrow, so it needn't be nearer the real one than the gap without."], "caution": "The crystal's structure or ground state is in some doubt; see the notes after the results.", "values": {"filled_shells": {"Tl 6s": {"electrons_per_atom": 1.9, "centre_eV": -3.38, "lower_mark_eV": -5.4, "upper_mark_eV": -0.6}, "Tl 6p": {"electrons_per_atom": 0.6, "centre_eV": -3.11, "lower_mark_eV": -6.2, "upper_mark_eV": -1.2}, "Ag 4d": {"electrons_per_atom": 9.8, "centre_eV": -1.85, "lower_mark_eV": -3.4, "upper_mark_eV": -0.5}, "Se 4p": {"electrons_per_atom": 1.4, "centre_eV": -6.34, "lower_mark_eV": -6.6, "upper_mark_eV": -4.3}, "O 2p": {"electrons_per_atom": 4.9, "centre_eV": -3.28, "lower_mark_eV": -6.7, "upper_mark_eV": -1.0}}, "shares_within_0.3_eV_of_the_valence_band_top_percent": {"Ag 4d": 50, "O 2p": 40, "Tl 6s": 6, "Tl 6p": 1, "Se 4p": 1, "the rest": 3}, "shares_within_0.3_eV_of_the_conduction_band_bottom_percent": {"Tl 6p": 43, "O 2p": 17, "Ag 4d": 4, "Tl 6s": 2, "Se 4p": 1, "the rest": 34}, "shares_of_the_highest_filled_state_percent": {"O 2p": 43, "Ag 4d": 39, "Tl 6s": 15, "Tl 6p": 1, "Se 4p": 1, "the rest": 2}, "shares_of_the_lowest_empty_state_percent": {"Tl 6p": 39, "O 2p": 19, "Ag 4d": 4, "Tl 6s": 2, "Se 4p": 1, "the rest": 36}}, "structure": {"cell": {"a": 6.492, "c": 6.206}, "sites": [["Tl", "2a", 0, 0, 0], ["Ag", "2b", 0, 0, 0.5], ["Se", "2c", 0, 0.5, 0.25], ["O", "8g", 0.1201, 0.3263, 0.3996]], "relaxed_in": "r²SCAN", "starting_structure": "a calculated one from the Alexandria database"}, "ground_state": {"method": "r²SCAN", "program": "our DFT code", "energy_above_hull_meV_per_atom": 44, "magnetic_order": "none"}, "notes_on_the_results": {"notes": ["The remaining notes are on the crystal's structure and ground state.", "The crystal's relaxation moved far from the starting structure."]}, "run_times": {"this_property": ["Our DFT code, r²SCAN single point with density of states (7 atoms, 6×6×6 k-mesh, 13×13×13 k-mesh for the density of states): 37 s on 16 vCPUs (Intel Xeon)."]}}